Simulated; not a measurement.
{"formula": "ScAl3N4", "space_group": "Cm", "property": "point defect", "of": {"defect": "Al on Sc's site"}, "method": {"name": "r²SCAN supercell at one k-point, searched from several starting structures in PBEsol, corrected for its size, and set against HSE06's band edges", "program": "VASP 6.6.1, with our DFT code for the band edges and the permittivity, and pydefect 0.10.1 for the correction", "known_error": "This sort of defect wasn't checked systematically, but donors' levels deeper than 0.1 eV were 0.4 eV from measured ones on average, and anion vacancies' 0.6 eV, and localised holes were up to 0.8 eV too deep; formation energies were 0.5 eV off for Schottky and Frenkel pairs, nearly all in halides, and a like calculation of neutral oxygen vacancies was 0.8 eV off."}, "notes": ["Charges from +2 to −2 were calculated, in a supercell of 72 atoms whose images lie 9.6 Å apart. There, at one mean-value k-point, away from Γ, VASP relaxed 15 defect structures with PBEsol, and then, with r²SCAN, the best at each charge that the defect held. A relaxation stops, often at its first step in the second functional, once it is predicted to gain under 4 meV more in the first or 8 meV in the second, and that gain is counted. One that runs out of steps may have up to 50 meV left. The size correction (after Kumagai and Oba) uses a static permittivity of 9.0 to 10.9 by axis.", "An electron that might trap itself beside it wasn't sought. Only the nearest neighbours are listed, so longer bonds may be left out. HSE06 often makes so wide a gap too narrow, by a few tenths of an eV or, in the widest, by over 2 eV, so levels may lie further from one edge or both than is given, and one just inside the true gap may be missed. The edges' error also passes into the formation energies of charged states, and of those with a shallow or localised carrier.", "The remaining notes are on the crystal's structure and ground state.", "The gap in r²SCAN is typically 20 to 30% too narrow, by our tests."], "caution": "Some of these results are doubtful; see the notes after them.", "values": {"host_band_gap_eV": 5.03, "stable_charges": [1, 0], "further_charges_may_be_stable": true, "transition_levels": [{"charges": "+1/0", "above_valence_band_eV": 0.44, "below_conduction_band_eV": 4.58, "kind": "hole localised at the defect"}], "formation_energy_with_fermi_level_at_valence_band_top_eV": {"+2": -1.2, "+1": -1.77, "0": -1.32}, "formation_energy_with_fermi_level_in_mid_gap_eV": -1.32, "growth_for_these_energies": {"favours_the_defect": "most", "chemical_potentials_from_elements_at_0_K_eV": {"Al": -0.21, "Sc": -1.3}, "in_equilibrium_with": ["the phases into which the crystal would decompose, in its place", "solid AlN from the Materials Project"]}, "unpaired_electrons": {"+1": 1, "0": 0}, "capture_of_a_carrier": {"charge_before": 1, "captures": "electron", "zero_phonon_line_eV": 4.58, "relaxation_energy_eV": 0.7, "mean_phonon_energy_meV": 74, "huang_rhys_factor": 9.4, "classical_barrier_to_nonradiative_capture_eV": 5.38, "emission_peak_if_radiative_eV": 3.88, "emission_width_at_300_K_eV": 0.57}}, "structure": {"cell": {"a": 11.564, "b": 3.205, "c": 5.596, "beta": 118.94}, "sites": [["Sc", "2a", 0, 0, 0], ["Al", "2a", 0.2402, 0, 0.8994], ["Al", "2a", 0.4946, 0, 0.4882], ["Al", "2a", 0.7479, 0, 0.4151], ["N", "2a", 0.052, 0, 0.6956], ["N", "2a", 0.3007, 0, 0.2941], ["N", "2a", 0.5628, 0, 0.2479], ["N", "2a", 0.7946, 0, 0.7943]], "relaxed_in": "r²SCAN", "starting_structure": "an ordered model of a disordered alloy, made by putting other elements into a structure from the Materials Project or the Crystallography Open Database and relaxing it with the learned potential PET-OMat"}, "ground_state": {"method": "r²SCAN", "program": "our DFT code", "energy_above_hull_meV_per_atom": 157, "magnetic_order": "none"}, "notes_on_the_results": {"notes": ["Its formation energy is below zero at every Fermi level, so either the crystal takes up this defect in bulk, or a competing phase that would limit it isn't listed.", "Aligned by the mean electrostatic potential, HSE06's valence-band top lies 0.70 eV below r²SCAN's, and its conduction-band bottom 0.05 eV above r²SCAN's, whose gap is 4.28 eV with the supercell's settings. Unless it is said below, a deep level stays put while those edges move, so its depth changes by that edge's shift.", "At the level (+1/0) the hole is localised on a pair of N that were 2.97 Å apart. Its energy is taken from the orbital that it empties, in the distorted cell with that orbital filled, since r²SCAN would spread it out, and moves with the valence-band top from r²SCAN to HSE06.", "At a charge of 0, it has 4 N at 1.88 to 1.92 Å, where Sc had 4 N at 2.01 to 2.08 Å. At a charge of −1, with one unpaired electron and 70% of the atoms' spin on two Sc, it has 4 N at 1.86 to 1.90 Å, where Sc had 4 N at 2.01 to 2.08 Å. At a charge of +1 the defect has the localised hole. It is shared by two N, which close from 2.97 to 2.72 Å and hold 33% of its orbital each.", "At a charge of +2 it or the atoms near it can rearrange, but the best such structure that was found misses being stable by 0.57 eV where it comes nearest: it has 4 N at 1.81 to 1.87 Å, where Sc had 4 N at 2.01 to 2.08 Å, and lies 0.4 Å off the site, and 2 N atoms have moved 0.7 Å towards the defect's site.", "These energies put the crystal 157 meV per atom above its competing phases of other formulas, so it is taken as level with them, which narrows the chemical potentials' range or fixes them.", "At a charge of +1 the defect can capture an electron from the conduction-band bottom, which frees 4.58 eV. The atoms then move, by 1.3 amu^½ Å in mass-weighted distance, and give 0.70 eV to phonons, so the emission peaks at 3.88 eV. Of that relaxation, 0.21 eV is the correction for the cell's size, mostly for the ions' polarisation beyond it. The motion and its forces are only those within the cell. By the forces that set off that motion, the phonons' mean energy is 74 meV, and so the Huang–Rhys factor is 9.4. That makes the band 0.54 eV wide at half its height in the cold, and 0.57 eV at 300 K. The two states' parabolas cross 5.4 eV up, which is the classical barrier to capture without light. Any error in HSE06's gap passes into these energies. Stiff modes rule the phonons' mean energy, so the Huang–Rhys factor is a lower bound. The electron is taken from its band's edge, though by this method it first traps itself in this crystal, by 0.18 eV, which would lower the zero-phonon line by as much. In our tests in GaN, this method's emission peaks were 0.15 to 0.9 eV too low.", "At a charge of −1, but for the move of the conduction-band bottom to HSE06's, electrons are bound hardly more deeply than in the perfect crystal, if at all, and may lie on the host. So that charge isn't counted. By this method a hole also traps itself in the perfect crystal, by perhaps 0.29 eV, so no more than the rest of its depth binds it to the defect. Whether a charge more negative than 0 is stable isn't known, since that turns on an energy that this method can't give.", "These numbers aren't settled, and are only for information. With the Fermi level at the valence-band top, the formation energy came out at 3.69 eV at a charge of −1 and 9.37 eV at −2. Counted from the valence-band top, the runs put the level (0/−1) at 5.01 eV.", "N₂ is taken as no richer than at 1000 K and 1 bar, and all else is at 0 K. With the Fermi level less than 1.77 eV above the valence-band top its energy is below zero, so it would form until it had pushed the Fermi level back. No growth is in equilibrium with so unstable a crystal. Its own atoms' chemical potentials are on average 0.16 eV higher than those that are used, and one element's may be several times that, which would shift the formation energies, but not the levels."]}, "run_times": {"this_property": ["Our DFT code, r²SCAN single point (8 atoms, 96 k-points): 5 s on 4 vCPUs (AMD EPYC).", "Our DFT code, HSE06 single point with band energies (8 atoms, 72 k-points, bands at 6 k-points): 33 s on 16 vCPUs (AMD EPYC).", "Our DFT code, r²SCAN single point with band energies (8 atoms, 225 k-points, bands at 4 k-points): 9 s on 4 vCPUs (AMD EPYC).", "Our DFT code, r²SCAN DFPT Γ-point phonons, permittivity and Born charges with their ground state (8 atoms, 96 k-points, further k-points of its own for the field's response): 12 s on 16 vCPUs (AMD EPYC).", "pydefect, finite-size charge corrections, 21 runs: 2 to 4 s each on 4 vCPUs (Intel Xeon), summing to 48 s.", "Its runs, timed or not, include those on the perfect crystal, and any on an element, but not those behind its hull of competing phases."]}}